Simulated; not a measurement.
{"formula": "Sc3Ti2Zn3", "space_group": "Immm", "property": "a calculation that gave no result", "of": {"calculation": "magnetocrystalline anisotropy", "settings": {"functional": "r2SCAN", "self-consistent": false}}, "method": {"name": "magnetocrystalline anisotropy, for the crystal as relaxed in r²SCAN", "program": "dft"}, "notes": ["The remaining notes are on the crystal's structure and ground state.", "r²SCAN can give a metal moments that are too large, or that the real one lacks, and can choose the wrong order."], "caution": "The crystal's structure or ground state is in some doubt; see the notes after the results.", "structure": {"cell": {"a": 3.251, "b": 4.662, "c": 19.304}, "sites": [["Sc", "2a", 0, 0, 0], ["Sc", "4j", 0.5, 0, 0.3737], ["Ti", "4i", 0, 0, 0.2361], ["Zn", "2c", 0.5, 0.5, 0], ["Zn", "4j", 0.5, 0, 0.1224]], "relaxed_in": "r²SCAN", "starting_structure": "a calculated one from the Alexandria database"}, "ground_state": {"method": "r²SCAN", "program": "dft", "energy_above_hull_meV_per_atom": 60, "magnetic_order": "antiferromagnetic"}, "notes_on_the_results": {"notes": ["The anisotropy is not settled, since the spins' response to spin–orbit coupling could not be solved.", "The remaining notes are on the crystal's structure and ground state.", "In its magnetic order, a distortion strains the crystal by up to 0.2% and shifts atoms by up to 0.02 Å, which is averaged out in the structure that is given."]}, "run_times": {"this_calculation": ["r²SCAN single point with force-theorem magnetic anisotropy, stopped by an error (16 atoms, 162 k-points, spin-polarised): 62 s on 16 vCPUs (AMD EPYC)."]}}